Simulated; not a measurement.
{"formula": "Sc2Ag12Al7", "space_group": "P-3", "property": "orbital make-up of the electronic states", "method": {"name": "r²SCAN, with Löwdin's projections of the states", "program": "our DFT code", "known_error": "In our tests on 61 crystals, our DFT code and VASP agreed within 0.05 eV on a centre and 1 point on a share nine times in ten, but another choice of orbitals often changes a share by 10 to 60% of itself, and typically moves a centre by 0.1 eV, or by 0.3 for an early metal's d and 0.7 for a metal's p."}, "notes": ["Our DFT code projects the states on free atoms' orbitals, made orthogonal by Löwdin's method, and our own script averages over energy, so counts and shares are approximate.", "A shell's centre is the mean energy of the middle 80% of its filled states, over all its element's atoms, and its marks are the means around their 10% and 90% points. Its count includes its share of the bonds, so a formally empty shell has one too.", "Energies are from the Fermi level, and states are counted down to −12 eV, or −17 for Sc 3d and Al 3p. A shell may have gaps between its marks, so its centre is a mean and needn't be a level. Weight in a distant band can pull a mark far out, and the centre too.", "Densities of states are of both spins, and are converged to about 5%, except beside narrow peaks and in dips. Those at the Fermi level are averaged over about 0.1 eV, so beside a steep edge they take in its tail.", "The rest of the states lies in shells that aren't named, such as most elements' outer s, or in no orbital, as between the atoms. Most metals' empty p shells aren't projected on, so their neighbours' counts and shares take in part of that weight.", "The d shell of Sc is wide enough to take in part of the neighbours' states, so its weight in the filled states and at the Fermi level can be too high."], "values": {"filled_shells": {"Sc 3d": {"electrons_per_atom": 1.9, "centre_eV": -1.74, "lower_mark_eV": -5.4, "upper_mark_eV": -0.2}, "Ag 4d": {"electrons_per_atom": 9.8, "centre_eV": -5.52, "lower_mark_eV": -6.7, "upper_mark_eV": -4.3}, "Al 3p": {"electrons_per_atom": 2.6, "centre_eV": -3.33, "lower_mark_eV": -7.0, "upper_mark_eV": -0.6}}, "states_at_the_fermi_level_per_eV_per_atom": 0.35, "mean_states_per_eV_per_atom_in_ranges_from_the_fermi_level": {"−1.5 to 0 eV": 0.34, "−0.3 to 0 eV": 0.33, "0 to 0.3 eV": 0.35, "0 to 1.5 eV": 0.37}, "shares_at_the_fermi_level_percent": {"Al 3p": 43, "Sc 3d": 25, "Ag 4d": 11, "the rest": 21}, "states_at_the_fermi_level_per_eV_per_atom_of_its_element": {"Sc 3d": 0.93, "Ag 4d": 0.065, "Al 3p": 0.46}}, "structure": {"cell": {"a": 11.684, "c": 3.049}, "sites": [["Sc", "2d", "1/3", "2/3", 0.2552], ["Ag", "6g", 0.0772, 0.2452, 0.2578], ["Ag", "6g", 0.0838, 0.4633, 0.7501], ["Al", "1a", 0, 0, 0], ["Al", "6g", 0.135, 0.7112, 0.7562]], "relaxed_in": "r²SCAN", "starting_structure": "a calculated one from the Alexandria database"}, "ground_state": {"method": "r²SCAN", "program": "our DFT code", "energy_above_hull_meV_per_atom": 59, "magnetic_order": "none"}, "notes_on_the_results": {"notes": ["Within 1.5 eV of the Fermi level the density of states, per eV and atom and averaged over about 0.1 eV, is highest (0.54) at +1.30 eV. Within 1.5 eV of the Fermi level it is lowest (0.30) at +0.90 eV."]}, "run_times": {"this_property": ["Our DFT code, r²SCAN single point with density of states (21 atoms, 192 k-points, 1,029-point k-mesh for the density of states): 91 s on 16 vCPUs (Intel Xeon)."]}}